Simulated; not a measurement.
{"material": "amorphous SiO₂/largely crystalline HfO₂ with an oxide layer of 75% Ta and 25% Be", "family": "dipole layers between amorphous silica and largely crystalline hafnia", "design": {"dopant": "Ta", "codopant": "Be", "share": 25}, "added_cations_1e14_per_cm2": {"Be": 1.81, "Ta": 5.44}, "method": "Learned potentials made this structure. NEP89 quenched the two films, and PET-MAD relaxed them, and then, with every mass set to 25 u, melted the middle of the stack at 5000 K, held it at 3200 K for 4.5 ps, cooled it to 1400 K in 9 ps and then to 100 K, and relaxed it. r²SCAN at 500 eV (PAW, Γ point, dipole correction) then relaxed it for up to 12 steps, towards 0.12 eV/Å. Atoms tagged 0 stayed where the potentials put them, and those tagged 2 moved as one body. The undoped stacks' and crystalline oxides' values were calculated beforehand in the DFT code, with the same PAW files. A threshold shift is the vacuum step of a blank, which is the same stack with a layer of HfO₂, less this stack's.", "check_against_measurements": "This method missed its check: for six elements, differences between mean shifts were 0.32 V off, where 0.25 was allowed and predicting no change gives 0.44. That supports a large change's direction, and not its size. The other quantities are unchecked. No measured shift was compared for Be.", "limits": "There is no silicon channel, gate metal or fixed charge, and the layer was put at the interface by hand. The potentials have no explicit long-range electrostatics. PET-MAD's energies favour large dipoles more than r²SCAN's do, so it probably exaggerates differences between layers. The slab's free faces can set its gap. The melt's height is fixed by an assumed volume for each oxide, which the added thickness mostly repeats.", "note": "This is one small glass. Its step scatters from glass to glass by 0.6 to 1.2 V, depending on the layer, so only the mean of many is a prediction. A state's shares are as the DFT code divides it among the atoms, and another division would give other shares.", "zero_of_the_shifts": "The blank only adds HfO₂ to HfO₂, which should shift nothing, yet its vacuum step lies 0.26 ± 0.05 V from that of the stack with no layer, for an unknown cause. So the zero of these shifts is unsure by about that much, and those from the blank were mostly more negative than the measured ones. This layer's mean shift is negative from the blank and positive from the stack with no layer, so the calculation doesn't show which way it moves a threshold.", "threshold_shift_of_all_cells_V": {"mean": -0.051, "standard_error": 0.069, "cells": 128, "mean_from_the_stack_with_no_layer": 0.214}, "r2SCAN": {"vacuum_step_hafnia_less_silica_eV": -0.986, "slab_gap_eV": 4.013, "highest_filled_state_shares": {"O": 0.95, "Si": 0.0, "Hf": 0.04, "Be": 0.0, "Ta": 0.0}, "lowest_empty_state_shares": {"O": 0.35, "Si": 0.01, "Hf": 0.03, "Be": 0.0, "Ta": 0.61}, "threshold_shift_V": -0.428, "largest_force_left_eV_per_angstrom": 0.099, "dopants": {"Be": {"effective_coordination_number": 3.73, "oxygen_bond_angstrom": 1.654, "share_of_its_oxygens_on_Si": 0.0, "share_of_its_oxygens_on_Hf": 1.0}, "Ta": {"effective_coordination_number": 4.68, "oxygen_bond_angstrom": 1.909, "share_of_its_oxygens_on_Si": 0.21, "share_of_its_oxygens_on_Hf": 0.54}}, "Si_O_Si_bridges": 45, "oxygens_on_one_Si": 6, "O_O_bonds": 0}, "structure_from_the_learned_potentials": {"cell_angstrom": [10.5, 10.5, 29.0], "elements": "O O O O O Si Si O Si Si Si O Si Si O O O Si O Si Si O O Si Si Si O O O O O Si O O O O O O O O Si O O O Si O O O O O O O O Si O O O Si Si O Si Si Si O Si O Si O O O O O Hf O O O Hf O Hf O O O O O O O Hf O O O Hf Hf O O O O Hf O O O O O O Hf Hf O Hf O Hf O O Hf O O Hf Hf O O Hf O Hf O Hf O Hf O Hf O O Hf O Hf O O Hf O O O O O O O Hf Hf O Be O O O Ta Ta O O O O O O O O O O Ta O Ta Ta Ta O Be O", "tags": "1010110000001111001011010011000100110011101000010101110010110100101101102112222212121122122122212121111111122221112221122112111222121212212112111111111111111111111111111", "positions_angstrom": [[9.843, 7.239, 10.473], [6.463, 9.793, 5.137], [8.326, 5.869, 12.118], [7.145, 3.904, 5.518], [5.591, 5.439, 12.128], [9.303, 0.744, 8.873], [5.062, 9.721, 5.975], [4.737, 3.018, 6.061], [2.286, 0.317, 6.054], [1.471, 7.931, 7.323], [6.609, 5.971, 8.41], [3.157, 4.156, 7.791], [2.122, 5.424, 11.688], [9.644, 5.772, 11.166], [1.243, 8.141, 8.913], [1.807, 3.064, 14.86], [5.326, 6.929, 8.036], [5.747, 4.28, 6.252], [10.444, 0.765, 13.608], [3.699, 2.698, 7.251], [0.186, 8.583, 10.048], [4.911, 3.149, 10.897], [3.79, 0.089, 5.418], [4.768, 4.065, 12.244], [8.681, 3.822, 6.086], [6.807, 9.943, 8.404], [9.78, 9.852, 9.571], [5.687, 10.253, 12.158], [4.597, 8.189, 5.865], [6.177, 4.528, 7.803], [0.676, 4.201, 8.43], [3.957, 2.176, 10.003], [8.748, 3.639, 7.705], [8.982, 10.395, 5.198], [0.507, 5.262, 11.942], [6.839, 6.019, 9.974], [1.889, 9.407, 6.766], [8.011, 6.479, 7.689], [9.791, 2.117, 9.606], [7.669, 0.786, 8.8], [2.151, 4.198, 9.05], [4.516, 2.015, 8.47], [3.163, 4.405, 12.399], [9.978, 0.842, 7.414], [9.97, 1.032, 5.798], [5.452, 10.163, 7.514], [8.366, 7.775, 5.375], [2.464, 2.84, 9.9], [2.732, 6.909, 7.071], [1.0, 9.037, 11.358], [0.962, 0.732, 5.19], [3.648, 4.507, 17.952], [3.767, 0.774, 10.783], [4.174, 0.278, 12.272], [9.45, 2.54, 5.439], [2.49, 1.681, 6.928], [6.541, 7.788, 11.962], [7.912, 9.303, 5.716], [6.778, 9.297, 11.468], [6.6, 9.235, 9.845], [9.066, 6.73, 6.43], [6.837, 6.26, 11.563], [4.341, 6.862, 6.726], [4.889, 5.607, 5.821], [4.98, 2.142, 14.449], [9.337, 5.275, 5.748], [9.748, 3.614, 8.962], [1.889, 7.13, 17.67], [0.046, 7.358, 6.76], [2.371, 5.432, 10.077], [9.265, 4.634, 10.096], [7.828, 9.237, 7.35], [9.576, 9.389, 22.323], [1.537, 5.853, 19.876], [6.738, 2.304, 20.279], [0.189, 0.639, 22.044], [6.908, 7.639, 23.414], [5.756, 2.389, 23.853], [4.317, 2.387, 22.334], [2.948, 9.38, 23.796], [1.471, 9.033, 19.87], [0.504, 5.889, 23.859], [9.31, 5.812, 20.076], [5.757, 5.892, 23.853], [6.538, 9.5, 16.751], [5.879, 1.058, 18.24], [6.909, 4.14, 23.419], [2.947, 5.884, 23.807], [9.206, 9.461, 20.229], [0.19, 4.137, 22.047], [9.574, 2.389, 22.326], [2.706, 7.496, 19.711], [2.911, 0.637, 21.848], [5.437, 4.137, 22.038], [2.948, 2.38, 23.812], [4.075, 5.785, 20.215], [9.575, 5.889, 22.322], [1.16, 3.935, 18.12], [0.505, 2.386, 23.863], [4.823, 7.12, 15.815], [8.625, 0.348, 15.351], [3.574, 9.584, 16.922], [4.12, 2.526, 20.107], [2.715, 3.098, 16.767], [7.786, 4.064, 19.794], [4.342, 2.739, 15.777], [6.763, 7.583, 15.954], [5.438, 7.635, 22.028], [4.32, 5.885, 22.333], [2.914, 7.625, 21.848], [8.196, 2.393, 23.791], [8.104, 7.608, 19.652], [6.786, 5.902, 20.07], [9.006, 4.116, 18.092], [1.657, 7.634, 23.433], [1.655, 4.134, 23.439], [8.164, 4.139, 21.834], [3.22, 9.588, 12.786], [5.377, 5.731, 18.638], [8.164, 0.643, 21.834], [6.905, 0.64, 23.417], [9.808, 7.816, 18.51], [2.289, 0.566, 19.717], [8.196, 9.39, 23.784], [0.083, 5.9, 18.362], [9.221, 2.408, 20.195], [7.712, 0.61, 19.812], [2.912, 4.127, 21.855], [0.506, 9.387, 23.86], [4.321, 9.385, 22.325], [1.4, 2.379, 20.126], [1.657, 0.635, 23.435], [2.256, 7.991, 14.855], [0.192, 7.64, 22.039], [2.639, 4.016, 19.745], [5.757, 9.389, 23.847], [8.196, 5.893, 23.786], [3.958, 9.658, 20.005], [8.166, 7.637, 21.832], [6.741, 9.274, 19.594], [4.328, 7.591, 18.359], [5.435, 0.639, 22.032], [10.42, 2.234, 18.581], [5.157, 9.644, 18.341], [7.003, 7.009, 17.876], [5.523, 2.482, 19.262], [5.477, 3.374, 13.513], [9.401, 3.639, 14.503], [7.905, 8.449, 14.541], [7.245, 0.984, 16.496], [3.185, 7.861, 16.467], [6.08, 1.075, 14.937], [10.49, 8.568, 13.736], [2.466, 6.881, 12.294], [3.962, 1.388, 13.41], [6.13, 3.884, 18.566], [0.454, 0.327, 18.796], [7.538, 2.826, 16.311], [2.713, 1.568, 17.96], [10.053, 5.65, 16.411], [7.362, 5.66, 15.54], [8.629, 4.462, 16.077], [8.202, 9.832, 12.092], [1.782, 8.445, 13.009], [0.16, 2.262, 14.739], [9.042, 9.74, 13.811], [0.069, 1.977, 16.524], [10.497, 9.292, 19.244], [8.528, 1.033, 18.047]]}, "structure_after_r2SCAN": {"cell_angstrom": [10.5, 10.5, 29.0], "elements": "O O O O O Si Si O Si Si Si O Si Si O O O Si O Si Si O O Si Si Si O O O O O Si O O O O O O O O Si O O O Si O O O O O O O O Si O O O Si Si O Si Si Si O Si O Si O O O O O Hf O O O Hf O Hf O O O O O O O Hf O O O Hf Hf O O O O Hf O O O O O O Hf Hf O Hf O Hf O O Hf O O Hf Hf O O Hf O Hf O Hf O Hf O Hf O O Hf O Hf O O Hf O O O O O O O Hf Hf O Be O O O Ta Ta O O O O O O O O O O Ta O Ta Ta Ta O Be O", "tags": "1010110000001111001011010011000100110011101000010101110010110100101101102112222212121122122122212121111111122221112221122112111222121212212112111111111111111111111111111", "positions_angstrom": [[9.831, 7.254, 10.464], [6.463, 9.793, 5.137], [8.298, 5.9, 12.108], [7.145, 3.904, 5.518], [5.583, 5.399, 12.13], [9.296, 0.754, 8.872], [5.062, 9.721, 5.975], [4.737, 3.018, 6.061], [2.286, 0.317, 6.054], [1.471, 7.931, 7.323], [6.609, 5.971, 8.41], [3.157, 4.156, 7.791], [2.083, 5.422, 11.689], [9.614, 5.789, 11.153], [1.233, 8.143, 8.906], [1.543, 3.029, 14.736], [5.326, 6.929, 8.036], [5.747, 4.28, 6.252], [10.406, 0.605, 13.604], [3.699, 2.698, 7.251], [0.172, 8.597, 10.034], [4.872, 3.131, 10.905], [3.79, 0.089, 5.418], [4.726, 4.048, 12.251], [8.681, 3.822, 6.086], [6.807, 9.943, 8.404], [9.753, 9.849, 9.547], [5.625, 10.262, 12.165], [4.597, 8.189, 5.865], [6.177, 4.528, 7.803], [0.676, 4.201, 8.43], [3.931, 2.161, 9.997], [8.748, 3.639, 7.705], [8.982, 10.395, 5.198], [0.469, 5.244, 11.912], [6.823, 6.022, 9.972], [1.889, 9.407, 6.766], [8.011, 6.479, 7.689], [9.784, 2.125, 9.608], [7.662, 0.792, 8.79], [2.15, 4.195, 9.051], [4.516, 2.015, 8.47], [3.127, 4.41, 12.404], [9.978, 0.842, 7.414], [9.97, 1.032, 5.798], [5.452, 10.163, 7.514], [8.366, 7.775, 5.375], [2.442, 2.828, 9.883], [2.732, 6.909, 7.071], [0.98, 9.089, 11.326], [0.962, 0.732, 5.19], [3.382, 4.493, 17.9], [3.734, 0.744, 10.74], [4.093, 0.261, 12.248], [9.45, 2.54, 5.439], [2.49, 1.681, 6.928], [6.444, 7.777, 11.944], [7.912, 9.303, 5.716], [6.692, 9.288, 11.462], [6.561, 9.242, 9.837], [9.066, 6.73, 6.43], [6.801, 6.256, 11.561], [4.341, 6.862, 6.726], [4.889, 5.607, 5.821], [4.759, 2.154, 14.454], [9.337, 5.275, 5.748], [9.744, 3.623, 8.964], [1.675, 7.117, 17.637], [0.046, 7.358, 6.76], [2.366, 5.427, 10.081], [9.237, 4.653, 10.077], [7.828, 9.237, 7.35], [9.319, 9.367, 22.288], [1.29, 5.836, 19.842], [6.498, 2.29, 20.259], [-0.068, 0.617, 22.008], [6.651, 7.617, 23.378], [5.499, 2.367, 23.818], [4.06, 2.365, 22.298], [2.691, 9.359, 23.76], [1.248, 9.012, 19.85], [0.247, 5.868, 23.824], [9.059, 5.779, 20.038], [5.5, 5.87, 23.818], [6.396, 9.478, 16.738], [5.696, 1.026, 18.228], [6.652, 4.118, 23.384], [2.69, 5.862, 23.772], [8.987, 9.449, 20.184], [-0.067, 4.115, 22.011], [9.316, 2.367, 22.29], [2.461, 7.467, 19.679], [2.654, 0.616, 21.813], [5.18, 4.115, 22.002], [2.691, 2.358, 23.777], [3.828, 5.752, 20.171], [9.318, 5.867, 22.286], [0.916, 3.918, 18.121], [0.248, 2.364, 23.828], [4.649, 7.139, 15.795], [8.468, 0.426, 15.232], [3.376, 9.593, 16.941], [3.886, 2.499, 20.073], [2.395, 3.09, 16.712], [7.538, 4.05, 19.763], [4.034, 2.814, 15.7], [6.586, 7.563, 15.938], [5.181, 7.613, 21.992], [4.062, 5.863, 22.297], [2.657, 7.603, 21.812], [7.938, 2.371, 23.756], [7.877, 7.588, 19.621], [6.536, 5.886, 20.028], [8.764, 4.118, 18.052], [1.4, 7.612, 23.397], [1.398, 4.112, 23.404], [7.907, 4.117, 21.799], [3.176, 9.547, 12.753], [5.132, 5.704, 18.605], [7.907, 0.621, 21.798], [6.648, 0.618, 23.381], [9.585, 7.785, 18.476], [2.072, 0.552, 19.682], [7.938, 9.368, 23.748], [-0.149, 5.864, 18.336], [8.973, 2.38, 20.153], [7.48, 0.603, 19.785], [2.655, 4.105, 21.82], [0.248, 9.365, 23.825], [4.064, 9.364, 22.29], [1.164, 2.349, 20.101], [1.4, 0.613, 23.399], [2.113, 8.091, 14.857], [-0.065, 7.618, 22.003], [2.407, 3.989, 19.706], [5.5, 9.367, 23.811], [7.939, 5.871, 23.75], [3.745, 9.667, 19.959], [7.909, 7.615, 21.796], [6.524, 9.239, 19.579], [4.111, 7.579, 18.345], [5.178, 0.617, 21.996], [10.196, 2.194, 18.562], [4.965, 9.633, 18.328], [6.786, 6.995, 17.845], [5.289, 2.466, 19.242], [5.393, 3.336, 13.531], [9.181, 3.548, 14.446], [7.793, 8.44, 14.565], [7.08, 0.942, 16.458], [3.006, 7.867, 16.479], [5.781, 1.053, 15.03], [10.347, 8.433, 13.624], [2.389, 6.882, 12.309], [3.82, 1.404, 13.34], [5.881, 3.86, 18.541], [0.249, 0.296, 18.741], [7.358, 2.792, 16.283], [2.489, 1.591, 17.93], [9.909, 5.559, 16.358], [7.213, 5.658, 15.501], [8.45, 4.417, 16.023], [8.129, 9.802, 12.063], [1.689, 8.452, 12.992], [-0.06, 2.168, 14.691], [8.946, 9.67, 13.776], [-0.024, 1.985, 16.507], [10.279, 9.275, 19.216], [8.335, 0.993, 18.01]]}, "run_times": ["melt and quench of 2 cells with the learned potential PET-MAD, 64 runs (169 atoms): 2,091 to 5,476 s each on 4 vCPUs (AMD EPYC, Intel Xeon).", "r²SCAN relaxation, 128 runs (169 atoms): 141 to 1,250 s each on 16 vCPUs (AMD EPYC, Intel Xeon).", "HSE06 single point, 4 runs (169 atoms): 439 to 1,078 s each on 16 vCPUs (AMD EPYC, Intel Xeon)."]}